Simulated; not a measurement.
{"formula": "HfNi2Al5", "space_group": "I4/mmm", "property": "relaxed structure and formation energy", "method": {"name": "r²SCAN", "program": "dft", "known_error": "On alloys and other crystals with few anions or none in our tests, it missed measured formation enthalpies by 0.05 eV per atom and volumes by 1.5% on average. Its competing phases and elements may have used any of our builds. Put on one zero, their energies agreed within 0.13 meV per atom in nine of ten, but about one magnetic run in fifty ended in another state."}, "notes": ["A learned potential took the relaxation's first steps, and DFT finished it. No distortion of lower symmetry was looked for, except any that an order of spins or orbitals brings, so the crystal may be unstable against one.", "The values with spin–orbit coupling rest on a further run, with no atom moved. All the others leave it out.", "The hull is built from a list of measured and predicted phases of these elements, in the same method. Most of those were relaxed by a learned potential and then loosely by DFT, which in a few left the potential's cell as it was.", "In our tests the cohesive energies of 22 transition metals missed by 0.4 eV per atom on average, and a compound carries its elements' errors in proportion.", "The states at the Fermi level are averaged over about 0.1 eV.", "A label such as Al1 counts that element's sites, in the structure's order.", "The formation energy is relative to hcp Hf, ferromagnetic fcc Ni and fcc Al.", "Our list of phases has no other structure of this formula, so none was compared.", "The relaxed crystal is itself among the listed phases, one from the Materials Project."], "values": {"formation_energy_eV_per_atom": -0.579, "energy_above_hull_meV_per_atom": 13, "cohesive_energy_eV_per_atom": 4.78, "band_gap_eV": 0.0, "states_at_fermi_level_per_eV_per_atom": 0.28, "unenhanced_sommerfeld_coefficient_mJ_per_K2_per_mol_of_atoms": 0.66, "density_g_per_cm3": 6.26, "volume_Å3_per_atom": 14.28, "magnetic_order": "none", "formation_energy_with_spin_orbit_eV_per_atom": -0.578, "band_gap_with_spin_orbit_eV": 0.0, "states_at_fermi_level_with_spin_orbit_per_eV_per_atom": 0.28, "dimensions_of_bonding": 3, "is_polar": false, "nearest_neighbours_Å": {"Ni–Al": 2.4, "Hf–Al": 2.81}, "neighbours": {"Hf": "12 Al (4 at 2.81 and 8 at 2.91 Å) [cuboctahedron]", "Ni": "8 Al (4 at 2.40 and 4 at 2.57 Å) and 4 Ni at 2.83 Å [distorted cuboctahedron]", "Al1": "4 Hf at 2.81 Å and 8 Al at 2.91 Å [cuboctahedron]", "Al2": "4 Ni (2 at 2.40 and 2 at 2.57 Å), 7 Al (4 at 2.81, 2 at 2.91 and 1 at 2.96 Å) and 2 Hf at 2.91 Å"}, "shortest_distances_of_other_pairs_Å": {"Hf–Ni": 3.46, "Hf–Hf": 3.98}, "lowest_mixture_of_other_formulas": [{"formula": "Ni2Al3", "space_group": "P-3m1", "share_of_atoms": 0.625, "formation_energy_eV_per_atom": -0.64, "structure_is_from": "the Materials Project"}, {"formula": "HfAl2", "space_group": "P6_3/mmc", "share_of_atoms": 0.375, "formation_energy_eV_per_atom": -0.512, "structure_is_from": "the Materials Project"}], "energy_above_that_mixture_meV_per_atom": 13}, "structure": {"cell": {"a": 3.98, "c": 14.418}, "sites": [["Hf", "2a", 0, 0, 0], ["Ni", "4e", 0, 0, 0.2403], ["Al", "2b", 0, 0, 0.5], ["Al", "8g", 0, 0.5, 0.1474]], "relaxed_in": "r²SCAN", "before_relaxation": {"source": "a calculated one from the Materials Project", "space_group": "I4/mmm", "cell": {"a": 3.98, "c": 14.399}, "sites": [["Hf", "2a", 0, 0, 0], ["Ni", "4e", 0, 0, 0.2401], ["Al", "2b", 0, 0, 0.5], ["Al", "8g", 0, 0.5, 0.1474]]}}, "notes_on_the_results": {"notes": ["No lower state came from starting with parallel spins."]}, "run_times": {"relaxation_and_ground_state": ["r²SCAN single point, 4 runs (8 atoms): from 3 s (400 k-points, light settings) to 18 s (72 k-points, spin-polarised) on 4 vCPUs, summing to 37 s.", "r²SCAN single point (8 atoms, 400 k-points, spin-polarised, light settings): 4 s on 16 vCPUs (AMD EPYC).", "r²SCAN relaxation (8 atoms, 400 k-points, 5 steps): 6 s on 16 vCPUs (AMD EPYC).", "r²SCAN relaxation (8 atoms, 800 k-points, 4 steps): 11 s on 4 vCPUs (AMD EPYC).", "r²SCAN single point with band energies (8 atoms, 400 k-points, bands at 172 k-points): 10 s on 16 vCPUs (AMD EPYC).", "r²SCAN single point with density of states (8 atoms, 243 k-points, 1,944-point k-mesh for the density of states): 14 s on 4 vCPUs (Intel Xeon Platinum 8488C).", "r²SCAN+SOC single point with density of states (8 atoms, 243 k-points, 1,944-point k-mesh for the density of states): 14 s on 16 vCPUs (AMD EPYC).", "Together these used 13 vCPU-minutes."]}}